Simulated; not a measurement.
{"formula": "Bi6TeO12", "space_group": "R-3", "property": "point defect", "of": {"defect": "N on O's site", "site": ["O", "18f", 0.0428, 0.172, 0.8845]}, "method": {"name": "HSE06 supercell at one k-point, with the atoms held where r²SCAN+rVV10 left them after a search in PBEsol, and corrected for its size", "program": "VASP 6.6.1, with our DFT code for the band gap and the permittivities, and pydefect 0.10.1 for the correction", "known_error": "Only two deep acceptors' levels were checked, which were 0.06 and 0.13 eV deeper than measured."}, "notes": ["Only the nearest neighbours are listed, so longer bonds may be left out.", "In such a compound of Bi, HSE06's gap may be too wide as well as too narrow, and the levels' depths err with it.", "The remaining notes are on the crystal's structure and ground state.", "Without spin–orbit coupling, a wide gap in r²SCAN+rVV10 of an oxide of Bi is typically within about 10% of the measured edge of absorption.", "With spin–orbit coupling a gap in r²SCAN+rVV10 is usually too narrow, so it needn't be nearer the real one than the gap without."], "caution": "Some of these results are doubtful; see the notes after them.", "values": {"host_band_gap_eV": 3.52, "stable_charges": [1, 0, -1], "transition_levels": [{"charges": "+1/0", "above_valence_band_eV": 0.6, "below_conduction_band_eV": 2.93}, {"charges": "0/-1", "above_valence_band_eV": 1.17, "below_conduction_band_eV": 2.35}]}, "structure": {"cell": {"a": 10.41, "c": 9.317}, "sites": [["Bi", "18f", 0.0465, 0.2393, 0.6558], ["Te", "3a", 0, 0, 0], ["O", "18f", 0.0428, 0.172, 0.8845], ["O", "18f", 0.039, 0.2019, 0.3902]], "relaxed_in": "r²SCAN+rVV10", "starting_structure": "a calculated one from the Open Quantum Materials Database"}, "ground_state": {"method": "r²SCAN+rVV10", "program": "our DFT code", "energy_above_hull_meV_per_atom": 17, "magnetic_order": "none"}, "notes_on_the_results": {"notes": ["Charges from +1 to −1 were calculated, in a supercell of 76 atoms whose images lie 10.4 Å apart. There, at one mean-value k-point, away from Γ, VASP relaxed ten defect structures with PBEsol, and then, with r²SCAN+rVV10, the best at each charge that the defect held. A relaxation stops, often at its first step in the second functional, once it is predicted to gain under 4 meV more in the first or 8 meV in the second, and that gain is counted. One that runs out of steps may have up to 50 meV left. The size correction (after Kumagai and Oba) uses a static permittivity of 21 to 40 by axis. Of two sites it is on the one that is lowest at a charge of −1, by 0.08 eV in PBEsol. Its other charges were started only there, and on another site its levels may differ.", "VASP then ran HSE06 on three of the defect's structures and on the perfect cell, with the atoms held. Those are the states that were stable in r²SCAN or might become so, and the hybrid hasn't tested any other charge. The valence-band top is the perfect cell's highest level, moved by r²SCAN's step from its k-point to the true top, and the gap of 3.5 eV is HSE06's by our DFT code. These values leave out spin–orbit coupling, which narrows the ground state's gap by 0.23 eV.", "As the Fermi level rises through the gap, the defect's charge goes from +1 to 0, then −1. (+1/0) lies 0.60 eV above the valence-band top and 2.93 eV below the conduction-band bottom. (0/−1) lies 1.17 eV above the valence-band top and 2.35 eV below the conduction-band bottom.", "Counting from the valence-band top, the study from r²SCAN+rVV10's energies, in the same gap, has (+1/0) at 0.74 eV; (0/−1) at 1.20 eV.", "At a charge of −1, it has 1 Te at 1.99 Å and 2 Bi at 2.21 to 2.51 Å, where O had 1 Te at 1.94 Å and 1 Bi at 2.24 Å. At a charge of 0, with one unpaired electron and 67% of the atoms' spin on one N, it has 1 Te at 2.06 Å and 1 Bi at 2.34 Å, where O had 1 Te at 1.94 Å and 1 Bi at 2.24 Å. At a charge of +1, it has 1 Te at 2.10 Å and 2 Bi at 2.30 to 2.39 Å, where O had 1 Te at 1.94 Å and 1 Bi at 2.24 Å, and lies 0.5 Å off the site."]}, "run_times": {"this_property": ["Our DFT code, r²SCAN single point (19 atoms, 54 k-points): 9 s on 4 vCPUs (AMD EPYC).", "Our DFT code, r²SCAN single point (19 atoms, 144 k-points): 9 s on 16 vCPUs (AMD EPYC).", "Our DFT code, r²SCAN single point with band energies, 3 runs (19 atoms, 54 k-points): from 9 s (bands at 48 k-points) to 12 s (bands at 68 k-points) on 16 vCPUs (AMD EPYC), summing to 30 s.", "Our DFT code, r²SCAN single point with band energies (19 atoms, 80 k-points, bands at 4 k-points): 12 s on 4 vCPUs (AMD EPYC).", "Our DFT code, HSE06 single point with band energies (19 atoms, 54 k-points, bands at 3 k-points): 1.8 min on 16 vCPUs (AMD EPYC).", "Our DFT code, r²SCAN DFPT Γ-point phonons, permittivity and Born charges with their ground state (19 atoms, 54 k-points, further k-points of its own for the field's response): 49 s on 16 vCPUs (AMD EPYC).", "pydefect, finite-size charge corrections, 11 runs: 2 to 3 s each on 4 vCPUs, summing to 30 s.", "Its runs, timed or not, include those on the perfect crystal, and the semilocal search for the defect's structures."]}}